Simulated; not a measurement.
{"what": "The passage of one Sr atom through monolayer 1H-MoSe₂ with no defect.", "series": ["Metals through monolayer 1H-MoSe₂ with no defect (the metal changes)", "Sr through openings in monolayer 1H-MoSe₂ (the opening changes)", "Sr through sheets with no defect (the sheet changes)"], "method": "Plane-wave PAW DFT in our DFT code, with a smooth cutoff about 450 eV, Gaussian smearing of 0.01 eV, a dipole correction and a search for lower electronic states at each minimum and top. Structures, and every value that names no other method, are from r²SCAN+rVV10 on Γ alone, at its own lattice constant. The values of HSE06+rVV10, rev-vdW-DF2, RPBE are single points at those structures, and not their own minima or saddles. HSE06's rVV10 has our DFT code's own fitted damping. RPBE has no dispersion. Each value under energies includes the change that r²SCAN+rVV10 gave on a Γ-centred 3×3 k-mesh. The periodic cell is neutral, with one guest, and the sheet free-standing, with no substrate, metal film or field. Energies are static, with no zero-point or thermal terms, and with collinear spin and no spin–orbit coupling.", "search": "The learned potential PET-MAD-S 1.6 proposed the structures: it dropped the atom on up to ten spots of each face (or of one, where they're alike) and put it at 16 random places in the sheet, all within 2.5 Å of the cell's middle, and relaxed 9 ways through, of which 1 had its minima relaxed in DFT. The minima and tops given here were then relaxed in r²SCAN+rVV10, with every atom free and the cell fixed, the tops by a climbing elastic band. The atom was also dropped on any of the usual sites that those lacked in r²SCAN+rVV10 itself. The path is the lowest over all those hops, which may be joined through copies by symmetry. Hops that looked far lower than the highest weren't climbed. No path was tried on which the atom stays behind in place of one of the sheet's, so a lower route may exist. The landings and the path were chosen on the coarser k-mesh. In choosing the deepest minimum, one more within 0.15 eV of the lowest was also compared on the finer one.", "lab_check": "The barriers are unchecked, as we found no measured one for a metal's passage through a known opening. Against related measurements, mostly on supported sheets or bulk crystals, r²SCAN+rVV10 missed two of our marks. Taking a top under the free atom's energy plus 0.3 eV as passable, it gave 4 of 5 reported outcomes (3 of them inferred with DFT's help), but not the only one that was blocked, Au at bilayer silica. For K on graphene it gave a binding 46% (0.46 eV) stronger, and a height just over 7% lower, than those on graphite, against marks of 25% and 7%. It met our marks on 6 bond lengths in graphene's holes (1.2% off on average; 4 are EXAFS fits of N-doped carbon powders) and on adatoms' sites and magnetism (5 of 6 right, but not Co's site).", "known_errors": "The search can miss a lower path or minimum. A second one, with other random starts and twice the effort, moved 5 of 58 random cases' barriers by over 0.1 eV: one down by 0.4 eV (53%), and four up by 8 to 14%. Another learned potential led DFT to a barrier over 0.1 eV lower in 2 of 27 (by 4 to 5%), and to such a deeper minimum in 1 of 28 (by 7% of its binding). Cells about twice as large moved 10 barriers by 0.05 eV on average (1.5% of their mean, but 45% of the smallest), and their binding energies by up to 7%, though the cases that depend most on the k-mesh weren't among them. In 4 cases VASP, on the same structures, differed by up to 0.02 eV in the barrier (at most 8%) and up to 0.13 eV in the binding energy (29% of that one).", "definitions": "A minimum counts if the guest has pulled none of the sheet's atoms from its place, or else only where no other was found. A landing is the lowest such one that an atom dropped from that side relaxed into, which can lie within the sheet, or at which the proposed paths stopped at over 2.2 Å from the middle on that side, if the way from there has the same top. A barrier is the path's top over that landing, so it leaves out the energy to get away again afterwards. The binding energy is the free atom's and the empty sheet's, less that of the deepest minimum that counts, which needn't lie on the path. A height is over the sheet's middle plane, as that lies about the atom. The solid metal is fcc Sr.", "empty_sheet": {"cell": "Mo27Se54", "unstrained_lattice_constant_A": 3.304, "faces_are_alike": true, "widest_straight_channel_radius_to_the_nuclei_A": 1.91, "cell_moment_muB": {"r²SCAN+rVV10": 0.0, "HSE06+rVV10": 0.0, "rev-vdW-DF2": 0.0, "RPBE": 0.0}, "highest_filled_and_lowest_empty_level_from_the_upper_vacuum_eV": {"r²SCAN+rVV10": [-5.58, -4.01], "HSE06+rVV10": [-5.81, -3.87]}}, "free_atom_moment_muB": {"r²SCAN+rVV10": 0.0, "HSE06+rVV10": 0.0, "rev-vdW-DF2": 0.0, "RPBE": 0.0}, "outcome": "In r²SCAN+rVV10 the cell's moment is 2 μB at the upper landing and 0 at the top, so the barrier assumes that the spin changes freely on the way.", "energies": {"barrier_from_above_eV": {"r²SCAN+rVV10": 5.32, "HSE06+rVV10": 4.81, "rev-vdW-DF2": 5.11, "RPBE": 5.5}, "binding_energy_eV": {"r²SCAN+rVV10": 1.46, "HSE06+rVV10": 1.31, "rev-vdW-DF2": 1.0, "RPBE": 0.41}, "top_over_the_free_atom_eV": {"r²SCAN+rVV10": 3.86, "HSE06+rVV10": 3.5, "rev-vdW-DF2": 4.11, "RPBE": 5.09}, "deepest_minimum_over_the_solid_metal_eV": {"r²SCAN+rVV10": 0.52}, "top_over_the_solid_metal_eV": {"r²SCAN+rVV10": 5.84}}, "agreement": {"barrier_from_above": "The 4 functionals span 0.69 eV (13% of r²SCAN+rVV10's value), and agree on the sign.", "binding_energy": "The 4 functionals span 1.05 eV (72% of r²SCAN+rVV10's value), and agree on the sign.", "top_over_the_free_atom": "The 4 functionals span 1.59 eV (41% of r²SCAN+rVV10's value), and agree on the sign."}, "rates": {"about": "log₁₀ of the passages a second of an atom at the upper landing, by Arrhenius's law with an assumed, and not calculated, attempt frequency of 10¹³ per second. It leaves out getting away on the far side, and the atom's leaving by easier ways.", "at_100_C": {"r²SCAN+rVV10": -58.9, "HSE06+rVV10": -52.0, "rev-vdW-DF2": -56.0, "RPBE": -61.3, "spread_in_decades": 9.3}, "at_400_C": {"r²SCAN+rVV10": -26.8, "HSE06+rVV10": -23.0, "rev-vdW-DF2": -25.3, "RPBE": -28.2, "spread_in_decades": 5.2}}, "landing_from_above": {"height_A": 3.94, "nearest_neighbours_A": {"Se": [3.03, 3.03, 3.03]}, "guest_hirshfeld_moment_muB": 0.6, "guest_bader_charge_e": 1.11, "largest_move_of_a_sheet_atom_A": 0.06, "cell_moment_muB": {"r²SCAN+rVV10": 2.0, "HSE06+rVV10": 2.0, "rev-vdW-DF2": 0.0, "RPBE": 0.0}, "about_the_moments": "On the finer k-mesh r²SCAN+rVV10 gives the cell 1.78 μB, so these moments, and the splitting of any levels, come partly from the coarser one.", "highest_filled_and_lowest_empty_level_from_the_upper_vacuum_eV": {"r²SCAN+rVV10": [-3.55, -3.47], "HSE06+rVV10": [-3.6, -3.32]}}, "top_of_the_path": {"height_A": -0.0, "nearest_neighbours_A": {"Mo": [2.44, 3.01, 3.01, 3.47, 3.48], "Se": [2.68, 2.68, 3.07, 3.07, 3.07, 3.07]}, "guest_hirshfeld_moment_muB": 0.0, "guest_bader_charge_e": 1.17, "sheet_bonds_opened": ["Mo–Se from 2.53 to 4.71 Å", "Mo–Se from 2.53 to 4.71 Å"], "sheet_bonds_made": ["Mo–Se from 4.16 to 2.58 Å", "Mo–Se from 4.16 to 2.58 Å"], "largest_move_of_a_sheet_atom_A": 1.77, "cell_moment_muB": {"r²SCAN+rVV10": 0.0, "HSE06+rVV10": 0.0, "rev-vdW-DF2": 0.0, "RPBE": 0.0}, "highest_filled_and_lowest_empty_level_from_the_upper_vacuum_eV": {"r²SCAN+rVV10": [-5.08, -4.45], "HSE06+rVV10": [-5.43, -4.36]}, "energy_of_bending_the_sheet_alone_eV": 6.81}, "path": {"about": "From above to below, in r²SCAN+rVV10, without the finer mesh. Energies count from the landing from above, and the images' include the smearing's entropy.", "steps": [{"minimum_eV": 0.0, "height_A": 3.94, "nearest_neighbours_A": {"Se": [3.03, 3.03, 3.03]}}, {"hop": "climbed", "top_eV": 5.38, "images_height_A": [3.94, 3.41, 2.33, 1.13, -0.0, -1.05, -2.44, -3.35, -3.94], "images_eV": [0.0, 1.36, 3.64, 5.11, 5.38, 5.14, 3.53, 1.82, 0.0], "images_cell_moment_muB": [2.0, 2.0, 0.0, 0.0, 0.0, 0.0, 0.0, 2.0, 2.0]}, {"minimum_eV": 0.0, "height_A": -3.94, "nearest_neighbours_A": {"Se": [3.03, 3.03, 3.03]}}]}, "structures": {"about": "Cartesian positions in Å, from r²SCAN+rVV10, of the guest and of 24 of the sheet's atoms about its way.", "cell": [[14.866, 8.583, 0.0], [-14.866, 8.583, 0.0], [0.0, 0.0, 17.0]], "empty": ["Mo 4.96 -0.95 0.00", "Mo 3.30 1.91 0.00", "Mo 0.00 1.91 0.00", "Se 1.65 0.95 1.66", "Se 1.65 0.95 -1.66", "Se 0.00 3.81 1.66", "Se 0.00 3.81 -1.66", "Se -1.65 -4.77 1.66", "Se -1.65 -4.77 -1.66", "Mo 0.00 -3.81 0.00", "Se 1.65 -4.77 1.66", "Se 1.65 -4.77 -1.66", "Mo -1.65 -0.95 0.00", "Se 0.00 -1.91 1.66", "Se 0.00 -1.91 -1.66", "Mo 3.30 -3.81 0.00", "Mo 1.65 -0.95 0.00", "Se 3.30 -1.91 1.66", "Se 3.30 -1.91 -1.66", "Se -3.30 -1.91 1.66", "Se -3.30 -1.91 -1.66", "Mo -3.30 1.91 0.00", "Se -1.65 0.95 1.66", "Se -1.65 0.95 -1.66"], "landing_from_above": ["Sr 1.65 -0.95 3.98", "Mo 4.97 -0.93 0.01", "Mo 3.33 1.91 0.01", "Mo -0.03 1.91 0.01", "Se 1.65 1.01 1.67", "Se 1.65 0.94 -1.61", "Se -0.01 3.83 1.66", "Se 0.00 3.81 -1.65", "Se -1.66 -4.79 1.66", "Se -1.64 -4.77 -1.66", "Mo 0.01 -3.84 0.01", "Se 1.65 -4.80 1.67", "Se 1.65 -4.78 -1.65", "Mo -1.67 -0.93 0.01", "Se -0.05 -1.94 1.67", "Se 0.01 -1.90 -1.61", "Mo 3.30 -3.84 0.01", "Mo 1.65 -0.95 0.06", "Se 3.35 -1.94 1.67", "Se 3.29 -1.90 -1.61", "Se -3.33 -1.91 1.66", "Se -3.30 -1.90 -1.66", "Mo -3.32 1.92 0.00", "Se -1.68 0.97 1.67", "Se -1.66 0.96 -1.65"], "top_of_the_path": ["Sr 1.07 -1.29 0.00", "Mo 5.39 -1.19 0.00", "Mo 3.31 2.40 0.00", "Mo -0.04 2.00 0.00", "Se 1.72 1.21 1.67", "Se 1.72 1.21 -1.67", "Se 0.00 3.89 1.66", "Se 0.00 3.89 -1.66", "Se -1.84 -4.91 1.68", "Se -1.84 -4.91 -1.68", "Mo -0.24 -4.00 0.00", "Se 1.59 -4.73 1.63", "Se 1.59 -4.73 -1.63", "Mo -1.93 -1.07 0.00", "Se -0.54 -2.22 1.92", "Se -0.54 -2.22 -1.92", "Mo 3.37 -3.90 0.00", "Mo 3.18 -0.07 0.00", "Se 3.56 -1.98 1.67", "Se 3.56 -1.98 -1.67", "Se -3.52 -2.00 1.68", "Se -3.52 -2.00 -1.68", "Mo -3.28 1.87 0.00", "Se -1.65 0.88 1.63", "Se -1.65 0.88 -1.63"]}, "run_times": ["relaxation with r²SCAN+rVV10 in our DFT code (3 atoms): 7 s on 8 vCPUs (AMD EPYC).", "starting structures, relaxed by the learned potential PET-MAD-S 1.6 (81 atoms): 41 s on 4 vCPUs (AMD EPYC).", "r²SCAN+rVV10 relaxations in our DFT code, with searches for lower electronic states, 7 runs (81 to 82 atoms): 140 to 3,191 s each on 16 vCPUs (AMD EPYC, Intel Xeon).", "a search for resting places and paths, by the learned potential PET-MAD-S 1.6 (82 atoms): 934 s on 8 vCPUs (Intel Xeon).", "r²SCAN+rVV10 climbing elastic band in our DFT code, with a search for lower electronic states at its top (82 atoms): 3,447 s on 16 vCPUs (AMD EPYC).", "single points in our DFT code, with searches for lower electronic states, by r²SCAN+rVV10, rev-vdW-DF2, RPBE, 5 runs (1 to 82 atoms): 79 to 5,069 s each on 16 vCPUs (AMD EPYC, Intel Xeon, Intel Xeon 6975P-C).", "HSE06+rVV10 single point in our DFT code, started from r²SCAN+rVV10's, with searches for lower electronic states, 3 runs (81 to 82 atoms): 45 to 172 s each on one H100.", "single points in our DFT code, with searches for lower electronic states, by r²SCAN+rVV10 (81 atoms): 346 s on 16 vCPUs (Intel Xeon).", "HSE06+rVV10 single point in our DFT code, started from r²SCAN+rVV10's, with searches for lower electronic states (1 atoms): 13 s on one H200.", "r²SCAN+rVV10 relaxation of the solid metal in our DFT code (1 atoms): 110 s on 8 vCPUs (AMD EPYC)."]}